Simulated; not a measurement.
{"formula": "Ag2AlAsS4", "space_group": "P1", "property": "Raman spectrum", "method": {"name": "harmonic modes at Γ, from force constants, Born charges and Raman tensors by perturbation theory in r²SCAN, with Placzek's formula for a powder's areas at 532 nm and 300 K, off resonance", "program": "The DFT code, with our own scripts for the modes, their symmetries and their areas", "known_error": "In our tests on 40 insulators, half of 110 measured Raman lines were met within 1.4%, and nine in ten within 7%; the line of largest area was the one that is measured strongest in 8 of 10 crystals (whose spectra we took from memory), and no efficiency was set against a measured one."}, "notes": ["Strongest means of largest area. Widths aren't calculated, and a narrow line may stand taller.", "Only a few kinds of bond are examined in naming a mode's motion, so it may also stretch others.", "Stability away from Γ wasn't calculated.", "The remaining notes are on the crystal's structure and ground state.", "r²SCAN puts Cu's and Ag's filled d levels too high, so such a compound's gap is typically 0.6 to 1.1 eV too narrow, and can close."], "caution": "Some of these results are doubtful; see the notes after them.", "structure": {"cell": {"a": 5.193, "b": 6.283, "c": 6.364, "alpha": 71.73, "beta": 67.52, "gamma": 88.49}, "sites": [["Ag", "1a", 0, 0, 0], ["Ag", "1a", 0.1957, 0.6367, 0.5636], ["Al", "1a", 0.4594, 0.4961, 0.0044], ["As", "1a", 0.6971, 0.2619, 0.4622], ["S", "1a", 0.1368, 0.186, 0.2536], ["S", "1a", 0.3862, 0.8097, 0.7777], ["S", "1a", 0.6532, 0.6141, 0.2235], ["S", "1a", 0.8047, 0.3361, 0.7593]], "relaxed_in": "r²SCAN", "starting_structure": "a calculated one from the Alexandria database"}, "values": {"lines_allowed_by_symmetry": 21, "strongest_line_cm-1": 152, "strongest_line_percent_of_area": 18, "strongest_line_efficiency_1e-9_per_cm_per_sr": 2700, "total_efficiency_1e-9_per_cm_per_sr": 15000, "lines": [{"frequency_cm-1": 35, "symmetry": "A", "area_percent_of_strongest": null, "kinetic_energy_and_motion": "Ag 88%"}, {"frequency_cm-1": 37, "symmetry": "A", "area_percent_of_strongest": null, "kinetic_energy_and_motion": "Ag 71%, S 18%"}, {"frequency_cm-1": 49, "symmetry": "A", "area_percent_of_strongest": null, "kinetic_energy_and_motion": "Ag 65%, S 19%"}, {"frequency_cm-1": 53, "symmetry": "A", "area_percent_of_strongest": 14, "kinetic_energy_and_motion": "Ag 86%"}, {"frequency_cm-1": 82, "symmetry": "A", "area_percent_of_strongest": 6, "kinetic_energy_and_motion": "Ag 41%, As 38%, S 19%"}, {"frequency_cm-1": 104, "symmetry": "A", "area_percent_of_strongest": 15, "kinetic_energy_and_motion": "Ag 38%, S 27%, As 24%"}, {"frequency_cm-1": 152, "symmetry": "A", "area_percent_of_strongest": 100, "kinetic_energy_and_motion": "As 49%, S 36%"}, {"frequency_cm-1": 170, "symmetry": "A", "area_percent_of_strongest": 7, "kinetic_energy_and_motion": "S 49%, Al 26%, As 19%"}, {"frequency_cm-1": 179, "symmetry": "A", "area_percent_of_strongest": 8, "kinetic_energy_and_motion": "S 59%, As 20%"}, {"frequency_cm-1": 186, "symmetry": "A", "area_percent_of_strongest": 49, "kinetic_energy_and_motion": "S 78%"}, {"frequency_cm-1": 217, "symmetry": "A", "area_percent_of_strongest": 23, "kinetic_energy_and_motion": "S 84%"}, {"frequency_cm-1": 230, "symmetry": "A", "area_percent_of_strongest": 12, "kinetic_energy_and_motion": "S 72%"}, {"frequency_cm-1": 238, "symmetry": "A", "area_percent_of_strongest": 9, "kinetic_energy_and_motion": "S 87%"}, {"frequency_cm-1": 266, "symmetry": "A", "area_percent_of_strongest": 38, "kinetic_energy_and_motion": "S 83%"}, {"frequency_cm-1": 292, "symmetry": "A", "area_percent_of_strongest": 84, "kinetic_energy_and_motion": "S 85%"}, {"frequency_cm-1": 302, "symmetry": "A", "area_percent_of_strongest": 35, "kinetic_energy_and_motion": "S 82%, As 16%; stretches As–S"}, {"frequency_cm-1": 306, "symmetry": "A", "area_percent_of_strongest": 39, "kinetic_energy_and_motion": "S 78%, As 18%; stretches As–S"}, {"frequency_cm-1": 350, "symmetry": "A", "area_percent_of_strongest": 45, "kinetic_energy_and_motion": "S 87%; stretches As–S"}, {"frequency_cm-1": 360, "symmetry": "A", "area_percent_of_strongest": 9, "kinetic_energy_and_motion": "S 50%, Al 49%; stretches Al–S"}, {"frequency_cm-1": 400, "symmetry": "A", "area_percent_of_strongest": 9, "kinetic_energy_and_motion": "Al 52%, S 44%; stretches Al–S"}, {"frequency_cm-1": 503, "symmetry": "A", "area_percent_of_strongest": 41, "kinetic_energy_and_motion": "Al 62%, S 38%; stretches Al–S"}], "optical_modes_by_where_symmetry_allows_them": {"Raman and infrared": "21A"}, "mean_electronic_permittivity": 6.65}, "ground_state": {"method": "r²SCAN", "program": "dft", "energy_above_hull_meV_per_atom": 104, "magnetic_order": "none"}, "notes_on_the_results": {"notes": ["Its lines under 50 cm⁻¹ aren't counted among the strongest, in the shares or in the efficiencies. They lie close to the laser's own line, and their areas go nearly as the inverse square of an unsure frequency. As calculated, and in percent of the strongest line above 50 cm⁻¹, those areas are 39 at 35, 34 at 37 and 16 at 49 cm⁻¹.", "The line at 292 cm⁻¹ is 84% as strong as the strongest, so a small error could make them change places.", "In the vibration at 152 cm⁻¹, with the largest move of an atom taken as 0.1 Å, the first-order changes of length include −0.01 to +0.02 Å for Al–S (2.17 to 2.33 Å long, and changing most at 2.30), −0.05 to +0.01 Å for As–S (2.29 to 2.34 Å long, and changing most at 2.32) and −0.04 to +0.02 Å for Ag–S (2.46 to 2.69 Å long, and changing most at 2.62).", "For the three strongest lines above 50 cm⁻¹, the sites with at least 15% of the kinetic energy are: As (49%) in the A line at 152 cm⁻¹; S2 (36%) and S1 (27%) in the A line at 292 cm⁻¹; S2 (43%) and S3 (23%) in the A line at 186 cm⁻¹. An element's sites are numbered in the structure's order.", "With a least direct gap of only 2.12 eV in r²SCAN, the Raman strengths are rough, and in our test a gap of 1.2 eV gave ZnO the wrong strongest line. They grow fast as a gap narrows, so any error in the gap shows in them, and a laser of 2.33 eV that is near the real gap, or above it, gives other strengths, by resonance.", "Polar modes are given at their transverse frequencies, with only the Raman area that is scattered within about 15 cm⁻¹ of those. Their longitudinal and oblique waves scatter at other frequencies, up to 526 cm⁻¹, and are left out of the lines, the total and the shares."]}, "run_times": {"this_property": ["r²SCAN DFPT Γ-point phonons, permittivity and Born charges with their ground state (8 atoms, 120 k-points, further k-points of its own for the field's response): 87 s on 16 vCPUs (Intel Xeon).", "r²SCAN DFPT Raman tensors and χ⁽²⁾ with their ground state (8 atoms, 80 k-points, further k-points of its own for the field's response): 4.5 min on 16 vCPUs (Intel Xeon).", "Together these used 96 vCPU-minutes."]}}